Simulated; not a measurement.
{"formula": "Mn2VSe3", "space_group": "P2_1/m", "property": "band gap", "method": {"name": "HSE06, without phonons or spin–orbit coupling", "program": "dft", "known_error": "In our tests on 44 magnetic insulators of 3d metals, HSE06 missed the measured gap, mostly an edge of absorption, by 0.7 eV on average, and was usually too wide."}, "notes": ["Whether the gap is direct is judged in the zone of the magnetic cell, which is twice as large as the crystal's primitive cell and folds its bands.", "HSE06 can open a false gap in a magnetic chalcogenide, pnictide or intermetallic compound of V, Cr, Fe, Co or Ni that is really a metal, or make a real gap far too wide: in one of our tests three times the measured one.", "The remaining notes are on the crystal's structure and ground state.", "Without a U, r²SCAN+rVV10 can turn an insulating sulfide or selenide with moments into a metal, as r²SCAN did GaV₄S₈ in our tests, though most such metals had no gap in HSE06 either.", "r²SCAN+rVV10 can give a metal moments that are too large, or that the real one lacks, and can choose the wrong order.", "r²SCAN's large moments on Mn made several metals' volumes over 5% too large in our tests."], "caution": "The crystal's structure or ground state is in some doubt; see the notes after the results.", "structure": {"cell": {"a": 6.936, "b": 3.806, "c": 9.792, "beta": 97.55}, "sites": [["Mn", "2e", 0.0941, 0.25, 0.4139], ["Mn", "2e", 0.6259, 0.25, 0.0778], ["V", "2e", 0.1806, 0.25, 0.7092], ["Se", "2e", 0.5386, 0.25, 0.8206], ["Se", "2e", 0.7234, 0.25, 0.4637], ["Se", "2e", 0.9781, 0.25, 0.1637]], "relaxed_in": "r²SCAN+rVV10", "starting_structure": "a calculated one from the Alexandria database"}, "values": {"band_gap_eV": 0.59, "gap_type": "indirect", "least_direct_gap_eV": 1.26}, "ground_state": {"method": "r²SCAN+rVV10", "program": "dft", "energy_above_hull_meV_per_atom": 184, "band_gap_eV": 0.0, "magnetic_order": "antiferromagnetic"}, "notes_on_the_results": {"notes": ["The structure was relaxed as a metal's, since r²SCAN+rVV10 leaves it no gap.", "The remaining notes are on the crystal's structure and ground state.", "The crystal's relaxation moved far from the starting structure."]}, "run_times": {"this_property": ["HSE06 single point with band energies, 2 runs (24 atoms, 30 k-points, bands at 8 k-points, spin-polarised): 83 s to 2.2 min each on 32 vCPUs (AMD EPYC).", "PBEsol+U single point, 2 runs (24 atoms, 8 k-points, spin-polarised): 15 to 21 s each on 4 vCPUs (AMD EPYC).", "PBEsol+U search for the lowest filling of the orbitals (24 atoms, 8 k-points, spin-polarised, light settings): 54 s on 16 vCPUs (AMD EPYC).", "Together these used 2.2 vCPU-hours."]}}